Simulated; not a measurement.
{"formula": "Sc2O3", "space_group": "C2/m", "property": "point defect", "of": {"defect": "F on O's site", "site": ["O", "4i", 0.033, 0, 0.6586]}, "method": {"name": "DD-RSH-CAM supercell at one k-point, with the atoms held where r²SCAN left them after a search in PBEsol, and corrected for its size", "program": "VASP 6.6.1, with our DFT code for the band gap and the permittivities, and pydefect 0.10.1 for the correction", "known_error": "Seventeen donors' levels were 0.19 eV from measured ones on average, but the six deeper than 0.1 eV were 0.4 off and the worst 1.7."}, "notes": ["The remaining notes are on the crystal's structure and ground state.", "The gap in r²SCAN is typically 20 to 30% too narrow, by our tests."], "caution": "Some of these results are doubtful; see the notes after them.", "structure": {"cell": {"a": 13.244, "b": 3.192, "c": 7.995, "beta": 100.61}, "sites": [["Sc", "4i", 0.1358, 0, 0.4867], ["Sc", "4i", 0.1917, 0, 0.1365], ["Sc", "4i", 0.4689, 0, 0.184], ["O", "2a", 0, 0, 0], ["O", "4i", 0.033, 0, 0.6586], ["O", "4i", 0.2907, 0, 0.3785], ["O", "4i", 0.3263, 0, 0.0349], ["O", "4i", 0.3741, 0, 0.7206]], "relaxed_in": "r²SCAN", "starting_structure": "a calculated one from the Open Quantum Materials Database"}, "values": {"stable_charges": null, "transition_levels": null}, "ground_state": {"method": "r²SCAN", "program": "our DFT code", "energy_above_hull_meV_per_atom": 66, "magnetic_order": "none"}, "notes_on_the_results": {"notes": ["Charges from +1 to −1 were calculated, in a supercell of 75 atoms whose images lie 9.5 Å apart. There, at one mean-value k-point, away from Γ, VASP relaxed twelve defect structures with PBEsol, and then, with r²SCAN, the best at each charge that the defect held. A relaxation stops, often at its first step in the second functional, once it is predicted to gain under 4 meV more in the first or 8 meV in the second, and that gain is counted. One that runs out of steps may have up to 50 meV left. The size correction (after Kumagai and Oba) uses a static permittivity of 22 to 26 by axis. Of three sites it is on the one that is lowest at a charge of +1, by 0.20 and 0.29 eV in PBEsol. Its other charges were started only there, and on another site its levels may differ. Of the five sites that O has, only three were calculated.", "VASP then ran DD-RSH-CAM on two of the defect's structures and on the perfect cell, with the atoms held. Those are the states that were stable in r²SCAN or might become so, and the hybrid hasn't tested any other charge. The valence-band top is the perfect cell's highest level, moved by r²SCAN's step from its k-point to the true top, and the gap of 6.4 eV is DD-RSH-CAM's by our DFT code. DD-RSH-CAM's share of exact exchange falls from 100% at short range to 22% at long range, which is the inverse of the crystal's electronic permittivity, and is half way between at 0.3 Å.", "Its levels in DD-RSH-CAM aren't settled, since at a charge of 0 a carrier has a wide orbital, which in so small a cell gains up to 0.4 eV too much by exchange with itself.", "Counting from the valence-band top, the study from r²SCAN's energies, in HSE06's gap of 5.2 eV, has (+1/0) at 4.78 eV. That puts (+1/0) 0.45 eV below HSE06's conduction-band bottom. That study's energy at a charge of 0 isn't plain r²SCAN's, whose self-interaction tends to spread a carrier. The trapped electron's energy is taken from its orbital, as calculated in the same structure without that carrier. Not all of that study's levels are settled.", "These further numbers aren't settled. By DD-RSH-CAM's own states, at +1 and 0, (+1/0) lies 0.36 eV below the conduction-band bottom. The energy of so spread an electron depends on the cell. At its one k-point, the perfect crystal's lowest empty level lies 0.17 eV above the conduction-band bottom, and the electron gains up to 0.41 eV by exchange with itself.", "The remaining notes are on the crystal's structure and ground state.", "The crystal lies 66 meV per atom above another structure of this formula, a measured one (COD 4501808) in space group Ia-3."]}, "run_times": {"this_property": ["Our DFT code, r²SCAN DFPT permittivity and Born charges with their ground state (15 atoms, 60 k-points, further k-points of its own for the field's response): 8 s on 16 vCPUs (AMD EPYC).", "Our DFT code, RPA@r²SCAN dielectric matrix at one q-point with its ground state (15 atoms, 3 k-points, 693 empty bands, 150 eV screening cutoff): 7 s on 16 vCPUs (AMD EPYC).", "Our DFT code, DD-RSH-CAM single point (15 atoms, 36 k-points): 35 s on 16 vCPUs (Intel Xeon).", "Our DFT code, DD-RSH-CAM's screened stand-in single point with band energies (15 atoms, 36 k-points, bands at 4 k-points): 47 s on 16 vCPUs (Intel Xeon).", "Our DFT code, r²SCAN single point (15 atoms, 60 k-points): 5 s on 4 vCPUs (Intel Xeon 6975P-C).", "Our DFT code, HSE06 single point with band energies (15 atoms, 36 k-points, bands at 4 k-points): 59 s on 16 vCPUs (AMD EPYC).", "Our DFT code, r²SCAN single point with band energies (15 atoms, 144 k-points, bands at 4 k-points): 13 s on 4 vCPUs (Intel Xeon 6975P-C).", "Our DFT code, r²SCAN DFPT Γ-point phonons, permittivity and Born charges with their ground state (15 atoms, 60 k-points, further k-points of its own for the field's response): 23 s on 16 vCPUs (AMD EPYC).", "pydefect, finite-size charge corrections, 19 runs: 2 to 4 s each on 4 vCPUs, summing to 42 s.", "Its runs, timed or not, include those on the perfect crystal, and the semilocal search for the defect's structures."]}}